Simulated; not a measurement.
{"formula": "Y2AgAuSe4", "space_group": "P-6m2", "property": "spin–orbit splittings at the band edges", "method": {"name": "r²SCAN with spin–orbit coupling", "program": "dft", "known_error": "In our tests on 11 semiconductors with no atom heavier than tellurium, r²SCAN's split-off energies were typically 5% under the measured ones (in Carrier and Wei, arXiv:cond-mat/0403409), while its gaps are usually too narrow, and its spin splittings have had only one test against measurement (Sakano et al., arXiv:1205.3005)."}, "notes": ["The bands, and so the gap, were made self-consistent with spin–orbit coupling, with no atom moved.", "The remaining notes are on the crystal's structure and ground state.", "r²SCAN+rVV10 puts Cu's and Ag's filled d levels too high, so such a compound's gap is typically 0.6 to 1.1 eV too narrow, and can close.", "With spin–orbit coupling a gap in r²SCAN+rVV10 is usually too narrow, so it needn't be nearer the real one than the gap without."], "values": {"r²SCAN_gap_without_the_coupling_eV": 1.76, "r²SCAN_gap_with_the_coupling_eV": 1.57, "valence_top_at": "Γ", "conduction_bottom_at": "Γ", "valence_spin_splitting_meV": 0, "valence_spin_splitting_coefficient_α_eV_Å": "under 0.05", "conduction_spin_splitting_meV": 0, "conduction_spin_splitting_coefficient_α_eV_Å": "under 0.05"}, "structure": {"cell": {"a": 4.192, "c": 15.698}, "sites": [["Ag", "1a", 0, 0, 0], ["Y", "2h", "1/3", "2/3", 0.2522], ["Au", "1f", "2/3", "1/3", 0.5], ["Se", "2g", 0, 0, 0.1561], ["Se", "2i", "2/3", "1/3", 0.3474]], "relaxed_in": "r²SCAN+rVV10", "starting_structure": "a calculated one from the Open Quantum Materials Database"}, "ground_state": {"method": "r²SCAN+rVV10", "program": "dft", "energy_above_hull_meV_per_atom": 136, "magnetic_order": "none"}, "notes_on_the_results": {"notes": ["Without the coupling, neither edge is a threefold level that lies clear of the other bands, so no split-off energy is given.", "Spins at the valence edge: the band's two branches lie within 1 meV of each other. Near Γ they have no splitting that is linear in k, or one with a coefficient under 0.05 eV Å.", "Spins at the conduction edge: the band's two branches lie within 1 meV of each other. Near Γ they have no splitting that is linear in k, or one with a coefficient under 0.05 eV Å."]}, "run_times": {"this_property": ["r²SCAN single point, 2 runs (8 atoms): 12 s (72 k-points) and 14 s (243 k-points) on 4 vCPUs (AMD EPYC).", "r²SCAN single point with band energies, 2 runs (8 atoms, 72 k-points): 11 s (bands at 3 k-points) and 18 s (bands at 46 k-points) on 4 vCPUs (AMD EPYC).", "r²SCAN+SOC single point with band energies (8 atoms, 72 k-points, with a search for the band edges over many further k-points): 32 s on 16 vCPUs (AMD EPYC).", "Together these used 12 vCPU-minutes."]}}